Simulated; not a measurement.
{"fragment": "AlClI2", "formula": "AlClI2", "face": "IrAl(110)", "about": "Part of a network of reactions for the thermal atomic layer deposition of IrAl on itself. The slab was cut from the crystal at rev-vdW-DF2's lattice (a = 3.006 Å), and is 6.5 Å thick, with its lowest 50% of atoms held and Al and Ir outermost. In rev-vdW-DF2 it had the lowest surface energy, by only 1 to 3%, of 8 endings of 5 low-index faces that aren't polar, each in its smallest cell, at chemical potentials midway between those of the film's equilibria with its two neighbouring solids. In rev-vdW-DF2's tests of this slab with Cl, CO and an adatom, a finer k-mesh than the energies' moved an energy of adsorption by up to 0.04 eV (2.2%), a wider cell (where the site was the same) by 0.02 eV (1.0%), and more held layers by 0.08 eV (4.1%), where the percentages are of those energies' mean size.", "method": "Plane-wave PAW DFT. rev-vdW-DF2 made the structures and vibrations, from starts that learned potentials proposed, and r²SCAN+rVV10, optB88-vdW and RPBE are single points on those structures. optB88-vdW is close kin to rev-vdW-DF2, so their agreement shows little, and RPBE has no dispersion, so it binds large fragments too weakly. A star marks what is adsorbed. Each fragment is alone in its cell on a clean face, where a film that grows is crowded and rough. Energies are electronic, with no zero-point energy unless they say so. The slab is Al32Ir32, with its lowest 32 atoms held, in a cell of 1.02 nm² by 22.5 Å, with a dipole correction. Its k-mesh is 2×2 shifted for structures and 3×3 for energies, which are extrapolated from a Gaussian smearing of 0.2 eV. Each energy had a search for lower electronic states. rev-vdW-DF2's also tested for a magnet, and the other methods have spin only where it found one. Free molecules and solids were relaxed in rev-vdW-DF2 too, in cells and meshes of their own, and each method has one cutoff for them and the slab. Atoms count as bonded within 1.22 times the sum of their covalent radii plus 0.1 Å, and hollows of different stacking aren't told apart. Wavenumbers are with the slab held still, so by the reduced mass the stretch of a bond to one of its atoms is too low, by up to about half where that atom is much the lighter.", "search": "The learned potential PET-MAD relaxed 56 starts, which were made by docking it at random sites. It then tried 32 changes to the lowest. Another learned potential relaxed 96 more starts. DFT relaxed 3 of the proposed structures.", "known_errors": ["Against 9 binding energies of H, O and small molecules on Ru, Rh and Ir, derived from measurements, the mean absolute error was 0.33 eV (29% of the mean size) in rev-vdW-DF2, 0.49 (43%) in r²SCAN+rVV10, 0.33 (29%) in optB88-vdW and 0.29 (25%) in RPBE. In rev-vdW-DF2, all of them were too strong. RPBE's error is mostly that of NH₃ and two alkanes, which it binds too weakly or not at all. In rev-vdW-DF2, 7 differences between them of over 0.2 eV (0.61 on average) were 25% off, and 100% had the right sign. So rev-vdW-DF2 missed our pass mark (0.2 eV and 25%, with differences under 50% off and 85% right in sign). Trends between faces are barely tested. No measured case had a halogen, a precursor or a large ligand, or was on Mo or a compound.", "In all 26 whole reactions that were checked against tabulated enthalpies (of metal halides, carbonyls and RuO₄), all four methods put the way from the gaseous precursor to the film too far uphill, by a mean 1.6 to 1.9 eV a molecule (47% to 57% of the mean size). Their spread doesn't show this error, and how it's shared among the steps is unknown.", "A random 75 early fragments were searched again, about three times as hard and from another seed. In rev-vdW-DF2 that found a state over 0.1 eV lower (3% of a mean formation energy) in 6 of them, by at most 0.8 eV. The larger ones among them had had about 50 to 65 starts on PET-MAD, where later ones have 112."], "first_starts_that_became_something_else_on_PET-MAD": {"AlCl* + 2 I*": 11, "AlClI* + I*": 9}, "adsorption_energy_eV": {"reaction": "AlClI2(g) → AlClI2*", "rev-vdW-DF2": -3.21, "r²SCAN+rVV10": -3.56, "optB88-vdW": -3.13, "RPBE": -1.98, "range": "1.58 eV, 53% of their mean size (0.43 eV without RPBE)", "signs": "agree"}, "formation_energy_eV": {"reaction": "Al(solid) + HCl(g) + 2 HI(g) → AlClI2* + 1.5 H2(g)", "rev-vdW-DF2": -6.02, "r²SCAN+rVV10": -6.48, "optB88-vdW": -6.19, "RPBE": -4.72, "range": "1.76 eV, 30% of their mean size (0.46 eV without RPBE)", "signs": "agree"}, "desorption": {"about": "Whole, by detailed balance with an ideal gas, assuming that every collision sticks with no barrier, on 15 sites a nm². It may react sooner. The adsorbate's atoms vibrate harmonically on a rigid slab, with imaginary modes and those under 50 cm⁻¹ raised to that, which understates the entropy of what is loosely bound.", "°C": [200, 300, 400], "rev-vdW-DF2_zero_point_change_on_adsorbing_eV": 0.01, "free_energy_of_adsorption_at_10_Pa_eV": {"rev-vdW-DF2": [-1.85, -1.58, -1.31], "r²SCAN+rVV10": [-2.19, -1.92, -1.65], "optB88-vdW": [-1.77, -1.5, -1.23], "RPBE": [-0.62, -0.35, -0.08]}, "log10_rate_constant_per_s": {"rev-vdW-DF2": [-16.0, -10.3, -6.2], "r²SCAN+rVV10": [-19.7, -13.3, -8.8], "optB88-vdW": [-15.2, -9.6, -5.6], "RPBE": [-2.9, 0.6, 3.0], "range": [16.8, 13.9, 11.8], "range_without_RPBE": [4.5, 3.7, 3.2]}}, "in_rev-vdW-DF2": {"bonded": "Al to 1 Al and 1 Ir; I to 1 Ir; I to 1 Al and 1 Ir", "bonds_to_the_slab_Å": {"Al1–Ir(s)": [2.4], "Al1–Al(s)": [3.13], "I3–Ir(s)": [2.78], "I4–Ir(s)": [2.77], "I4–Al(s)": [3.2]}, "own_bonds_Å": {"Al1–Cl2": 2.12, "Al1–I3": 2.74, "Al1–I4": 2.93}, "bader_charge_e": 0.41, "bader_charges_e": {"Al1": 2.01, "Cl2": -0.81, "I3": -0.41, "I4": -0.38}, "work_function_eV": {"clean": 5.22, "with_it": 5.34}, "d_band_centre_of_the_bonded_atoms_when_clean_eV": -1.69, "largest_move_of_a_slab_atom_Å": 0.16, "wavenumbers_cm-1": "23 35 45 57 78 82 104 110 139 179 264 527", "poses_and_their_eV_above_it_on_the_structures_mesh": [["Al to 1 Al and 1 Ir; I to 1 Ir; I to 1 Al and 1 Ir", 0.0], ["Al to 1 Al and 1 Ir; I to 1 Al and 1 Ir; I to 1 Ir", 0.0], ["Al to 1 Ir; I to 1 Ir (×2)", 0.46]], "structure_Å": "Al1 0.00 0.00 2.16; Cl2 -0.15 -1.14 3.94; I3 1.86 1.96 2.63; I4 -2.40 1.65 2.44; Al(s) -0.59 2.03 -0.16; Ir(s) 0.27 -0.46 -0.18; Ir(s) 2.04 2.01 -0.14; Ir(s) -3.21 2.03 -0.18"}, "run_times": ["a search for a fragment's poses with the learned potential PET-MAD (68 atoms): 137 s on 16 vCPUs (AMD EPYC).", "relaxations with a learned potential, and not DFT (68 atoms): 14 s on one shared H100.", "rev-vdW-DF2 relaxation of a slab, 4 runs (64 to 68 atoms): 18 to 132 s each on 16 vCPUs (AMD EPYC, Intel Xeon).", "rev-vdW-DF2 single point on a slab, with a search for lower electronic states, 3 runs (64 to 68 atoms): 18 to 173 s each on 16 vCPUs (AMD EPYC).", "r²SCAN+rVV10 single point on a slab, with a search for lower electronic states, 2 runs (64 to 68 atoms): 67 to 132 s each on 16 vCPUs (AMD EPYC).", "optB88-vdW single point on a slab, with a search for lower electronic states, 2 runs (64 to 68 atoms): 24 to 45 s each on 16 vCPUs (AMD EPYC).", "RPBE single point on a slab, with a search for lower electronic states, 2 runs (64 to 68 atoms): 18 to 27 s each on 16 vCPUs (AMD EPYC).", "rev-vdW-DF2 force constants of an adsorbate by finite differences in the DFT code (68 atoms): 176 s on 16 vCPUs (AMD EPYC)."]}